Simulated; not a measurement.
{"formula": "V2Fe3Al", "space_group": "P4/mmm", "property": "relaxed structure and formation energy", "method": {"name": "r²SCAN", "program": "dft", "known_error": "On magnetic metals in our tests, it missed measured formation enthalpies by 0.08 eV per atom and volumes by 2% on average. Its competing phases and elements may have used any of our builds. Put on one zero, their energies agreed within 0.13 meV per atom in nine of ten, but about one magnetic run in fifty ended in another state."}, "notes": ["A learned potential took the relaxation's first steps, and DFT finished it. No distortion of lower symmetry was looked for, except any that an order of spins or orbitals brings, so the crystal may be unstable against one.", "The hull is built from a list of measured and predicted phases of these elements, in the same method. Most of those were relaxed by a learned potential and then loosely by DFT, which in a few left the potential's cell as it was.", "In our tests the cohesive energies of 22 transition metals missed by 0.4 eV per atom on average, and a compound carries its elements' errors in proportion.", "The states at the Fermi level are averaged over about 0.1 eV.", "A label such as Fe1 counts that element's sites, in the structure's order.", "The formation energy is relative to bcc V, ferromagnetic bcc Fe and fcc Al.", "Our list of phases has no other structure of this formula, so none was compared.", "r²SCAN puts the magnetic metals Cr, Fe and Co too low in energy beside many of their compounds, so one that has been made can seem unstable, most of all where that element is among its competing phases. In our tests, the formation energies of CoSb, Co₂P, Zr₂Co, HfCo₂, FeGe, FeSi and Cr₃Si lay about 0.1 to 0.2 eV per atom above measured ones, but those of Pt's alloys with Cr or Fe (CrPt₃, FePt, FePt₃ and Fe₃Pt) lay about as far below.", "r²SCAN can give a metal moments that are too large, or that the real one lacks, and can choose the wrong order."], "caution": "Some of these results are doubtful; see the notes after them.", "structure": {"cell": {"a": 2.869, "c": 8.571}, "sites": [["V", "2g", 0, 0, 0.1706], ["Fe", "1c", 0.5, 0.5, 0], ["Fe", "2h", 0.5, 0.5, 0.3254], ["Al", "1b", 0, 0, 0.5]], "relaxed_in": "r²SCAN", "before_relaxation": {"source": "a calculated one from the Alexandria database", "space_group": "P4/mmm", "cell": {"a": 2.866, "c": 8.579}, "sites": [["V", "2g", 0, 0, 0.1691], ["Fe", "1c", 0.5, 0.5, 0], ["Fe", "2h", 0.5, 0.5, 0.3261], ["Al", "1b", 0, 0, 0.5]]}}, "values": {"formation_energy_eV_per_atom": -0.135, "energy_above_hull_meV_per_atom": 84, "cohesive_energy_eV_per_atom": 4.62, "band_gap_eV": 0.0, "states_at_fermi_level_per_eV_per_atom": 0.65, "unenhanced_sommerfeld_coefficient_mJ_per_K2_per_mol_of_atoms": 1.54, "density_g_per_cm3": 6.97, "volume_Å3_per_atom": 11.76, "magnetic_order": "antiferromagnetic", "kind_of_order_is_decided_in_this_method": true, "net_moment_μB_per_formula_unit": 0.0, "dimensions_of_bonding": 3, "is_polar": false, "nearest_neighbours_Å": {"V–Fe": 2.42, "Fe–Al": 2.52}, "neighbours": {"V": "8 Fe (4 at 2.42 and 4 at 2.50 Å), 1 Al at 2.82 Å and 5 V (4 at 2.87 and 1 at 2.93 Å)", "Fe1": "8 V at 2.50 Å and 6 Fe (2 at 2.79 and 4 at 2.87 Å)", "Fe2": "4 V at 2.42 Å, 4 Al at 2.52 Å and 5 Fe (1 at 2.79 and 4 at 2.87 Å)", "Al": "8 Fe at 2.52 Å, 2 V at 2.82 Å and 4 Al at 2.87 Å"}, "lowest_mixture_of_other_formulas": [{"formula": "Fe2VAl", "space_group": "Fm-3m", "share_of_atoms": 0.556, "formation_energy_eV_per_atom": -0.264, "structure_is_from": "the Materials Project"}, {"formula": "VFe2", "space_group": "I4/mmm", "share_of_atoms": 0.333, "formation_energy_eV_per_atom": -0.127, "structure_is_by_analogy": true}, {"formula": "V3Al", "space_group": "Fm-3m", "share_of_atoms": 0.111, "formation_energy_eV_per_atom": -0.278, "structure_is_from": "our own calculations"}], "energy_above_that_mixture_meV_per_atom": 84}, "notes_on_the_results": {"notes": ["In its magnetic order, a distortion strains the crystal by up to 1.2%, which is averaged out in the structure that is given."]}, "run_times": {"relaxation_and_ground_state": ["The learned potential PET-OMat, first guess at the structure, which DFT may not use (6 atoms): 7 s on 4 vCPUs (Intel Xeon).", "r²SCAN single point, 25 runs: from 7 s (6 atoms, 432 k-points, light settings) to 62 s (12 atoms, 256 k-points, spin-polarised, light settings) on 4 vCPUs, summing to 8.2 min.", "r²SCAN single point, 4 runs (spin-polarised): from 11 s to 45 s (both of those: 12 atoms, 576 k-points) on 16 vCPUs, summing to 87 s.", "r²SCAN relaxation, 2 runs (6 atoms, 486 k-points, spin-polarised, 6 steps): 15 to 27 s each on 4 vCPUs (AMD EPYC).", "r²SCAN relaxation, 3 runs (12 atoms, spin-polarised): from 17 s (324 k-points, 10 steps) to 57 s (320 k-points, 7 steps) on 16 vCPUs, summing to 96 s.", "r²SCAN single point, 3 runs (6 atoms, spin-polarised, light settings): from 20 s (432 k-points) to 30 s (400 k-points) on 4 vCPUs (AMD EPYC), summing to 78 s.", "r²SCAN single point with band energies (12 atoms, 576 k-points, bands at 270 k-points, spin-polarised): 43 s on 16 vCPUs (AMD EPYC).", "Together these used 1.7 vCPU-hours."]}}